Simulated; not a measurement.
{"formula": "Ca8Pd2Bi", "space_group": "C2/m", "property": "plasma frequency and Fermi velocity", "method": {"name": "r²SCAN", "program": "The DFT code and BoltzTraP2 26.3.1", "known_error": "In our tests on 28 metals, its plasma frequencies missed the measured ones by 13% in the median and were mostly too high, most of all in the magnets Fe and FeSn, at 1.7 and 2.6 times the measured."}, "notes": ["BoltzTraP2 interpolated the bands from 1373 irreducible k-points. The sums over the Fermi surface are at 300 K, without spin–orbit coupling. The plasma frequency is Drude's, unscreened. All electrons are taken to have one mean free path λ, which isn't calculated. Correlations that make electrons heavier are left out."], "values": {"plasma_frequency_eV": 2.23, "rms_fermi_velocity_1e5_m_per_s": 3.27, "resistivity_times_mean_free_path_1e-16_ohm_m2": 35.3, "lowest_plasma_frequency_eV": 2.15, "highest_plasma_frequency_eV": 2.33, "resistivity_times_mean_free_path_along_best_axis_1e-16_ohm_m2": 31.9, "resistivity_times_mean_free_path_along_worst_axis_1e-16_ohm_m2": 37.6}, "structure": {"cell": {"a": 9.274, "b": 13.685, "c": 5.672, "beta": 103.72}, "sites": [["Ca", "4g", 0, 0.2436, 0], ["Ca", "4i", 0.3814, 0, 0.2001], ["Ca", "8j", 0.1993, 0.1346, 0.5855], ["Pd", "4h", 0, 0.3141, 0.5], ["Bi", "2a", 0, 0, 0]], "relaxed_in": "r²SCAN", "starting_structure": "a calculated one from the Alexandria database"}, "ground_state": {"method": "r²SCAN", "program": "dft", "energy_above_hull_meV_per_atom": 91, "magnetic_order": "none"}, "notes_on_the_results": {"notes": ["The plasma frequency is 2.33 eV at 17° from a, 2.20 at 17° from the normal to the ab plane and 2.15 along b, with a root mean square of 2.23. On their own k-mesh, these sums have 0.56 states per eV and atom at the Fermi level.", "The resistivity times λ is 31.9 × 10⁻¹⁶ Ω m² at 4° from a, 36.9 at 4° from the normal to the ab plane and 37.6 along b, with a harmonic mean of 35.3."]}, "run_times": {"this_property": ["r²SCAN single point with band energies, 7 runs (11 atoms, 144 k-points): from 11 s (bands at 69 k-points) to 62 s (bands at 1,373 k-points) on 16 vCPUs (AMD EPYC), summing to 3.2 min.", "BoltzTraP2, band interpolation and Boltzmann transport, 4 runs (11 atoms, 7 bands): from 2 s (69 irreducible k-points) to 9 s (1,373 irreducible k-points) on 4 vCPUs (AMD EPYC), summing to 17 s.", "Together these used 53 vCPU-minutes."]}}